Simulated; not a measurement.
{"formula": "BaAu2GeTe2S2", "space_group": "C2", "property": "spin–orbit splittings at the band edges", "method": {"name": "r²SCAN with spin–orbit coupling", "program": "dft", "known_error": "In our tests on 11 semiconductors with no atom heavier than tellurium, r²SCAN's split-off energies were typically 5% under the measured ones (in Carrier and Wei, arXiv:cond-mat/0403409), while its gaps are usually too narrow, and its spin splittings have had only one test against measurement (Sakano et al., arXiv:1205.3005)."}, "notes": ["The bands, and so the gap, were made self-consistent with spin–orbit coupling, with no atom moved.", "Coordinates of k are in the reciprocal axes of the conventional cell.", "The remaining notes are on the crystal's structure and ground state.", "Without spin–orbit coupling, a narrow gap in r²SCAN+rVV10 of a compound of Sb, Te, Hg or Tl can be too wide as well as too narrow."], "structure": {"cell": {"a": 10.332, "b": 8.424, "c": 6.775, "beta": 127.82}, "sites": [["Ba", "2a", 0, 0, 0], ["Au", "2b", 0, 0.3296, 0.5], ["Au", "2b", 0, 0.6792, 0.5], ["Ge", "2a", 0, 0.4719, 0], ["Te", "4c", 0.1936, 0.6567, 0.3802], ["S", "4c", 0.1536, 0.3227, 0.9394]], "relaxed_in": "r²SCAN+rVV10", "starting_structure": "a calculated one from the Open Quantum Materials Database"}, "values": {"r²SCAN_gap_without_the_coupling_eV": 0.93, "r²SCAN_gap_with_the_coupling_eV": 0.85, "valence_top_at": "near k = (0.75, 0, −0.79)", "conduction_bottom_at": "near k = (0.92, 0, 0)", "valence_spin_splitting_meV": 98, "valence_spin_splitting_coefficient_α_eV_Å": 0.24, "conduction_spin_splitting_meV": 43, "conduction_spin_splitting_coefficient_α_eV_Å": 0.38}, "ground_state": {"method": "r²SCAN+rVV10", "program": "dft", "energy_above_hull_meV_per_atom": 119, "magnetic_order": "none"}, "notes_on_the_results": {"notes": ["Without the coupling, neither edge is a threefold level that lies clear of the other bands, so no split-off energy is given.", "Spins at the valence edge: the band's two branches lie 98 meV apart. The edge lies 0.198 Å⁻¹ from the zone-boundary point k = (0, 1, 0), where time reversal makes them meet, and 38 meV higher than the band there. Near that point they part by 2αk, with a linear coefficient α of 0.24 eV Å roughly along [1 0 0], 0.15 roughly along [1 0 2], and 0.07 at right angles to both. The spins point towards the point or away from it, in a radial pattern, one way where k lies roughly along [1 0 1] and the other way where it lies across that. Their component along any one axis makes up at most 68% of their squared length, with each direction of k weighted by its splitting squared. Rashba's pattern makes up 5% of the spins' squared length, with the same weights.", "Spins at the conduction edge: the band's two branches lie 43 meV apart. The edge lies 0.064 Å⁻¹ from the zone-boundary point k = (0, 1, 0), where time reversal makes them meet, and 19 meV lower than the band there. Near that point they part by 2αk, with a linear coefficient α of 0.38 eV Å along [2 0 3], 0.11 along [1 0 −2], and next to nothing at right angles to both. The spins keep mostly to one axis, along [1 0 −2]. Their component along it makes up 91% of their squared length, with each direction of k weighted by its splitting squared. Rashba's pattern makes up 76% of the spins' squared length, with the same weights."]}, "run_times": {"this_property": ["r²SCAN single point, 2 runs (8 atoms): 10 s (48 k-points) and 19 s (180 k-points) on 4 vCPUs (AMD EPYC).", "r²SCAN single point with band energies (8 atoms, 100 k-points, bands at 160 k-points): 22 s on 16 vCPUs (AMD EPYC).", "r²SCAN single point with band energies (8 atoms, 100 k-points, bands at 6 k-points): 15 s on 4 vCPUs (AMD EPYC).", "r²SCAN+SOC single point with band energies (8 atoms, 4×4×4 k-mesh, with a search for the band edges over many further k-points): 34 s on 16 vCPUs (AMD EPYC).", "Together these used 18 vCPU-minutes."]}}